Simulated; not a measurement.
{"formula": "Nd(OH)3", "space_group": "P6_3/m", "property": "electronic permittivity and Born charges", "method": {"name": "HSE06 perturbation theory, with the ions held, on the structure from r²SCAN", "program": "our DFT code", "known_error": "In our tests of HSE06 on 19 crystals without moments, the electronic permittivity was typically 2% from the measured one, and at worst 35% too low, but no tested crystal was molecular or hydrogen-bonded or had 4f in the core."}, "notes": ["The indices and the reflectance, at normal incidence, hold well below the gap and above the vibrations, and the polarisability is by Clausius and Mossotti's relation. A single permittivity is a mean over directions, and the single index and the reflectance follow from the mean electronic permittivity. The principal indices are listed lowest first, and the birefringence is their spread.", "Tensors have x along a and y in the plane of a and b, and a Born tensor is that of the atom at its site's listed position, with a row for each direction of the field.", "The structure's stability wasn't tested in HSE06.", "The remaining notes are on the crystal's structure and ground state.", "Nd is calculated as trivalent, with its 4f electrons held in the core, so their moment and levels are left out. Its PAW file is pslibrary's, regenerated with an added f projector that was set by agreement with VASP.", "The gap in r²SCAN is usually too narrow, but the 4f levels that are left out, above all Pr's and Tb's, can really lie inside a wide gap, and make the real one narrower still."], "caution": "The crystal's structure or ground state is in some doubt; see the notes after the results.", "values": {"electronic_permittivity": 3.02, "refractive_index": 1.74, "principal_refractive_indices": [1.721, 1.721, 1.773], "birefringence": 0.052, "reflectance_below_the_gap": 0.073, "electronic_polarisability_Å3_per_formula_unit": 6.45, "electronic_permittivity_tensor": [[2.96, 0, 0], [0, 2.96, 0], [0, 0, 3.14]], "born_charges_e": [{"site": "Nd", "mean": 3.69, "tensor": [[3.56, -0.01, 0], [0.01, 3.56, 0], [0, 0, 3.97]]}, {"site": "O", "mean": -1.58, "tensor": [[-1.08, -0.06, 0], [-0.05, -1.88, 0], [0, 0, -1.77]]}, {"site": "H", "mean": 0.35, "tensor": [[0.2, -0.02, 0], [-0.04, 0.39, 0], [0, 0, 0.45]]}]}, "structure": {"cell": {"a": 6.446, "c": 3.727}, "sites": [["Nd", "2c", "1/3", "2/3", 0.25], ["O", "6h", 0.3926, 0.082, 0.25], ["H", "6h", 0.2752, 0.1326, 0.25]], "relaxed_in": "r²SCAN", "starting_structure": "a calculated one from the Materials Project"}, "ground_state": {"method": "r²SCAN", "program": "our DFT code", "energy_above_hull_meV_per_atom": 0, "magnetic_order_without_4f_moments": "none"}, "notes_on_the_results": {"notes": ["The remaining notes are on the crystal's structure and ground state.", "Learned potentials relaxed some other structures of this formula and put them higher, and DFT didn't calculate them, so one may still be lower."]}, "run_times": {"this_property": ["Our DFT code, HSE06 single point (14 atoms, 36 k-points): 16 s on 16 vCPUs (AMD EPYC).", "Our DFT code, HSE06 DFPT permittivity and Born charges with their ground state (14 atoms, 36 k-points, 4×4×4 k-mesh for the field's response in a reduced basis, 288-point k-mesh for the sum of the electric susceptibility, 16-point k-mesh for the exact exchange in that response): 8.4 min on 16 vCPUs (AMD EPYC).", "Together these used 2.3 vCPU-hours."]}}